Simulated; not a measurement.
{"subject": "A step of wet etching: the Si–O bond of Si(OSi(OH)₃)₂F–OSi(OH)₃, attacked in water by water, with 3 further water molecules", "context": "The cluster is a free molecule that stands for one site of SiO₂, with no lattice to hold it. The etchant is met in rinses and every aqueous bath. Clusters and etchants are crossed systematically, so this needn't be a workable etch, and one step's rate isn't a film's etch rate.", "cluster_smiles": "O[Si](O)(O)O[Si:1](F)(O[Si](O)(O)O)[O:2][Si](O)(O)O", "etchant_smiles": "[OH2:3]", "numbered_atoms": "1 is the centre, 2 leaves it, and 3 or an atom like it attacks. Protons on N, O, S and halogens are free to move, so the names are of the starting forms.", "total_charge": 0, "method": {"search": "A learned potential (OrbMol-v2), with a correction for the solvent that we fitted to DFT, searched at random for the complexes, intermediates and saddles, with protons passing directly or by way of the other molecules. It kept only paths on which the named etchant breaks the named bond, though a water may bind the centre too, and which leave the cluster's other bonds whole. So an attack by another of the molecules, on another bond or on a capping group may be faster. Most of that search ran on a quicker network that we taught to copy the potential, which then refined the lowest. All structures are closed shells, so no path by way of radicals, or of the solid's own electrons and holes, was searched.", "structures_and_vibrations": "B3LYP-D4 in PySCF, in a C-PCM continuum of water with SMD's radii (but at least 2 Å for metals), then converged the lowest candidates, followed each saddle downhill to both its ends by relaxations in short steps, and gave the vibrations, by differences of its forces. Its basis is def2-SVP on H to F, and def2-TZVP on heavier atoms without the main groups' f functions, with diffuse functions on N, chalcogens and halogens. Every structure, vibration and energy here is from DFT or beyond. ", "energies": "Final energies are single points by PySCF, in the def2-TZVPD basis with density fitting, in SMD's continuum of water at 25 °C, with SMD18's radii for Br and I and at least 2 Å for each metal. Elements past Kr have def2's scalar-relativistic core potentials, and there is no other relativity, no spin–orbit coupling and no counterpoise correction. The second continuum is C-PCM, with 1.2 times the van der Waals radii (1.32 Å for H, and at least 2.4 Å for metals) and no surface tensions. The values in a vacuum are on the same structures. There most ions with two or more negative charges don't bind their last electrons, which only the basis holds in. CCSD(T) is a composite estimate of its basis limit in a vacuum, with ωB97M-V's solvation energy added: Hartree–Fock in quadruple zeta, MP2's correlation extrapolated from triple and quadruple zeta (both by PySCF), and Psi4's DLPNO-CCSD(T) less its local MP2 in triple zeta, with its normal cut-offs, but for a tight one on pairs and looser ones on triples. The bases are jun-cc-pV(n+d)Z for H, B to F and Al to Cl, cc-pwCVnZ for the d block, and aug-cc-pwCVnZ less its highest diffuse shell for the heavier p block, with core potentials from Cu on. The d block's outer cores and the heavier p block's d shells are correlated, and other cores are frozen. On 14 small reactions of ours, the local approximation was 0.014 eV (0.6% of their mean size) from canonical CCSD(T) on average, and at most 0.04 eV (3%), and bound every complex a little too weakly.", "charges_and_bond_orders": "Charges, Wiberg's bond orders (both in intrinsic atomic orbitals) and frontier levels are ωB97M-V's in SMD. Atoms are numbered by their lines in that point's own structure, and angles are in degrees.", "free_energies": "A free energy adds to each method's energy the zero-point and thermal terms of a rigid rotor and harmonic oscillator, with Grimme's free-rotor entropy for soft modes, at 1 mol/L. Each state is the lowest arrangement that was found for it, with no symmetry number or entropy of conformers, so values are for one bond. Changes of conformer and of hydrogen bonds, the moves of protons away from an intermediate's centre or within the reactants' and products' complexes, and a metal's uptake of water are all taken to be fast.", "barriers_and_rates": "The barrier is the largest rise in free energy along the path, from the separate reactants, their complex, or any intermediate that is reached before that rise's top. B3LYP-D4, with estimated thermal terms, judges which minima off the path are so reached. But where such a minimum seemed deep enough to raise the barrier, and its way in lay within about 30 kJ/mol of that top, ωB97M-V at 25 °C settles it for all methods. Every method's barrier is along the path that is lowest by ωB97M-V, which needn't be its own lowest. Rates are Eyring's, with no tunnelling or recrossing. The continuum is that of pure water at 25 °C at every temperature, which is a rough stand-in for a hot or concentrated bath, and its own entropy is counted in the energy. Bringing molecules together costs a gas's entropy here, so a barrier from the separate reactants probably grows too fast with temperature, by roughly 15 kJ/mol in 100 K, and these rates give no reliable activation energy."}, "known_errors": "These calculations missed their check against measurements, in every method. On 31 measured rates of molecules in water, ωB97M-V's barriers are 13 kJ/mol (17%) off on average, which is over a hundredfold in rate. It orders 49 of 53 clearly different pairs of molecules' rates rightly, but its differences are about as far off as the measured ones are large. Against 19 etch rates of Si, Ge and their compounds, each taken as one site's barrier, it's 27 kJ/mol (30%) off, and orders only 16 of 21 clear pairs rightly, so it doesn't predict selectivities. Its 22 activation energies are 30 kJ/mol (51%) too low on average. No molecule tested an oxidation, fluoride's attack on Si, or any bond of Si or Ge but Si–O, and nothing tested HfO₂, ZrO₂, a low-k film or any III–V compound but AlN. For Si–O bonds, ωB97M-V's barriers are 13 kJ/mol (19%) too high on average for four methylsiloxanes with H₃O⁺ and OH⁻, but 30 (30%) too low against six etch rates of silica. In our own tests, three new searches in place of the one, with an earlier and less thorough way of following them up, moved 102 barriers by 4 kJ/mol (6%) on average, 13 of them by over 10, and by at most 26. Converging and vibrating the structures again in a triple-zeta basis on every atom moved 21 smaller cases' barriers by 1.2 kJ/mol (1.4%) on average, and by at most 4. The forces leave out the grid's response. Adding it, on a finer grid, moved 34 structures' free energies by 0.3 kJ/mol on average (0.4% of a typical barrier), and by at most 3.", "separate_reactants": {"about": "The zero of every level is the cluster alone at 1 mol/L, and the etchant together with its waters at 13.8 mol/L, which is pure water's 55.3 shared among such clusters, each in the continuum.", "cluster": {"centre": "Si6", "centre's_charge": 2.04, "centre's_neighbours": [{"atoms": "Si6–O13", "group": "O(Si), which leaves", "length_ang": 1.612, "bond_order": 0.74, "charge": -1.02, "hydrogen_bonds_accepted": 0}, {"atoms": "Si6–O5", "group": "O(Si)", "length_ang": 1.611, "bond_order": 0.74, "charge": -1.02, "hydrogen_bonds_accepted": 0, "angle_from_the_leaving_atom": 111}, {"atoms": "Si6–F7", "group": "F", "length_ang": 1.593, "bond_order": 0.65, "charge": -0.57, "hydrogen_bonds_accepted": 0, "angle_from_the_leaving_atom": 108}, {"atoms": "Si6–O8", "group": "O(Si)", "length_ang": 1.611, "bond_order": 0.74, "charge": -1.02, "hydrogen_bonds_accepted": 0, "angle_from_the_leaving_atom": 111}], "highest_filled_eV": -11.605, "lowest_empty_eV": 0.393}, "etchant_with_its_waters": {"molecules": "4 H₂O", "highest_filled_eV": -11.552}}, "mechanism": "associative: the centre takes a new group, and the bond breaks afterwards", "lowest_path_found": [{"point": "the reactants' complex", "molecules": "Si₄H₉O₁₂F + 4 H₂O", "free_energy_at_25_C_kJ_per_mol": {"ωB97M-V": -3.8, "PBE0-D3(BJ)": -14.0, "r²SCAN-D4": -16.1, "LC-ωPBE-D3(BJ)": -5.2, "ωB97M-V in C-PCM": -0.8}, "energy_without_thermal_terms_by_ωB97M-V_kJ_per_mol": -66.0, "centre": "Si6", "centre's_charge": 2.03, "centre's_neighbours": [{"atoms": "Si6–O13", "group": "O(Si), which leaves", "length_ang": 1.605, "bond_order": 0.75, "charge": -1.02, "hydrogen_bonds_accepted": 0}, {"atoms": "Si6–O5", "group": "O(Si)", "length_ang": 1.611, "bond_order": 0.74, "charge": -1.02, "hydrogen_bonds_accepted": 0, "angle_from_the_leaving_atom": 112}, {"atoms": "Si6–F7", "group": "F", "length_ang": 1.6, "bond_order": 0.64, "charge": -0.58, "hydrogen_bonds_accepted": 0, "angle_from_the_leaving_atom": 107}, {"atoms": "Si6–O8", "group": "O(Si)", "length_ang": 1.608, "bond_order": 0.74, "charge": -1.02, "hydrogen_bonds_accepted": 0, "angle_from_the_leaving_atom": 112}]}, {"point": "saddle 1", "what": "Between the two ends of its descents, Si6–O19 forms.", "unstable_mode_per_cm": "119i", "that_mode_mostly_changes": ["Si6–O19"], "free_energy_at_25_C_kJ_per_mol": {"ωB97M-V": 41.8, "PBE0-D3(BJ)": 45.1, "r²SCAN-D4": 38.2, "LC-ωPBE-D3(BJ)": 45.2, "ωB97M-V in C-PCM": 42.9}, "energy_without_thermal_terms_by_ωB97M-V_kJ_per_mol": -15.0, "note": "By ωB97M-V, with the thermal terms, it lies under a neighbouring minimum, and so is no barrier from that side.", "centre": "Si6", "centre's_charge": 1.98, "centre's_neighbours": [{"atoms": "Si6–O13", "group": "O(Si), which leaves", "length_ang": 1.654, "bond_order": 0.64, "charge": -1.02, "hydrogen_bonds_accepted": 0}, {"atoms": "Si6–O5", "group": "O(Si)", "length_ang": 1.624, "bond_order": 0.72, "charge": -1.02, "hydrogen_bonds_accepted": 0, "angle_from_the_leaving_atom": 101}, {"atoms": "Si6–F7", "group": "F", "length_ang": 1.609, "bond_order": 0.63, "charge": -0.58, "hydrogen_bonds_accepted": 0, "angle_from_the_leaving_atom": 99}, {"atoms": "Si6–O8", "group": "O(Si)", "length_ang": 1.626, "bond_order": 0.72, "charge": -1.01, "hydrogen_bonds_accepted": 0, "angle_from_the_leaving_atom": 100}, {"atoms": "Si6–O19", "group": "OH₂", "length_ang": 2.291, "bond_order": 0.21, "charge": -0.74, "hydrogen_bonds_accepted": 0, "angle_from_the_leaving_atom": 177}]}, {"point": "intermediate 1", "what": "an adduct", "molecules": "Si₄H₁₁O₁₃F + 3 H₂O", "free_energy_at_25_C_kJ_per_mol": {"ωB97M-V": 47.3, "PBE0-D3(BJ)": 47.2, "r²SCAN-D4": 41.2, "LC-ωPBE-D3(BJ)": 47.2, "ωB97M-V in C-PCM": 50.0}, "energy_without_thermal_terms_by_ωB97M-V_kJ_per_mol": -19.6, "centre": "Si6", "centre's_charge": 1.96, "centre's_neighbours": [{"atoms": "Si6–O13", "group": "O(Si), which leaves", "length_ang": 1.685, "bond_order": 0.6, "charge": -1.02, "hydrogen_bonds_accepted": 0}, {"atoms": "Si6–O5", "group": "O(Si)", "length_ang": 1.646, "bond_order": 0.69, "charge": -1.02, "hydrogen_bonds_accepted": 0, "angle_from_the_leaving_atom": 97}, {"atoms": "Si6–F7", "group": "F", "length_ang": 1.628, "bond_order": 0.61, "charge": -0.59, "hydrogen_bonds_accepted": 0, "angle_from_the_leaving_atom": 94}, {"atoms": "Si6–O8", "group": "O(Si)", "length_ang": 1.636, "bond_order": 0.69, "charge": -1.02, "hydrogen_bonds_accepted": 0, "angle_from_the_leaving_atom": 97}, {"atoms": "Si6–O19", "group": "OH₂", "length_ang": 1.986, "bond_order": 0.35, "charge": -0.7, "hydrogen_bonds_accepted": 0, "angle_from_the_leaving_atom": 175}]}, {"point": "saddle 2", "what": "Between the two ends of its descents, H36 moves from O19 to O20.", "unstable_mode_per_cm": "372i", "that_mode_mostly_changes": ["O20–H36", "O19–H36"], "free_energy_at_25_C_kJ_per_mol": {"ωB97M-V": 55.9, "PBE0-D3(BJ)": 53.7, "r²SCAN-D4": 43.8, "LC-ωPBE-D3(BJ)": 51.5, "ωB97M-V in C-PCM": 63.7}, "energy_without_thermal_terms_by_ωB97M-V_kJ_per_mol": -4.9, "centre": "Si6", "centre's_charge": 1.95, "centre's_neighbours": [{"atoms": "Si6–O13", "group": "O(Si), which leaves", "length_ang": 1.662, "bond_order": 0.67, "charge": -1.02, "hydrogen_bonds_accepted": 0}, {"atoms": "Si6–O5", "group": "O(Si)", "length_ang": 1.669, "bond_order": 0.67, "charge": -1.02, "hydrogen_bonds_accepted": 0, "angle_from_the_leaving_atom": 118}, {"atoms": "Si6–F7", "group": "F", "length_ang": 1.704, "bond_order": 0.51, "charge": -0.65, "hydrogen_bonds_accepted": 0, "angle_from_the_leaving_atom": 90}, {"atoms": "Si6–O8", "group": "O(Si)", "length_ang": 1.721, "bond_order": 0.55, "charge": -1.03, "hydrogen_bonds_accepted": 0, "angle_from_the_leaving_atom": 94}, {"atoms": "Si6–O19", "group": "OH₂", "length_ang": 1.744, "bond_order": 0.56, "charge": -0.74, "hydrogen_bonds_accepted": 0, "angle_from_the_leaving_atom": 120}], "other_changing_bonds": [{"atoms": "O19–H36", "length_ang": 1.17, "bond_order": 0.44}, {"atoms": "O20–H36", "length_ang": 1.242, "bond_order": 0.38}]}, {"point": "intermediate 2", "what": "an adduct", "molecules": "Si₄H₁₀O₁₃F⁻ + H₃O⁺ + 2 H₂O", "free_energy_at_25_C_kJ_per_mol": {"ωB97M-V": 52.1, "PBE0-D3(BJ)": 51.0, "r²SCAN-D4": 43.0, "LC-ωPBE-D3(BJ)": 49.9, "ωB97M-V in C-PCM": 60.5}, "energy_without_thermal_terms_by_ωB97M-V_kJ_per_mol": -14.7, "centre": "Si6", "centre's_charge": 1.93, "centre's_neighbours": [{"atoms": "Si6–O13", "group": "O(Si), which leaves", "length_ang": 1.67, "bond_order": 0.65, "charge": -1.02, "hydrogen_bonds_accepted": 0}, {"atoms": "Si6–O5", "group": "O(Si)", "length_ang": 1.679, "bond_order": 0.64, "charge": -1.02, "hydrogen_bonds_accepted": 0, "angle_from_the_leaving_atom": 117}, {"atoms": "Si6–F7", "group": "F", "length_ang": 1.724, "bond_order": 0.49, "charge": -0.66, "hydrogen_bonds_accepted": 0, "angle_from_the_leaving_atom": 90}, {"atoms": "Si6–O8", "group": "O(Si)", "length_ang": 1.738, "bond_order": 0.54, "charge": -1.04, "hydrogen_bonds_accepted": 0, "angle_from_the_leaving_atom": 94}, {"atoms": "Si6–O19", "group": "OH", "length_ang": 1.699, "bond_order": 0.65, "charge": -0.83, "hydrogen_bonds_accepted": 1, "angle_from_the_leaving_atom": 121}]}, {"point": "saddle 3", "what": "Between the two ends of its descents, H34 moves from O20 to O13.", "unstable_mode_per_cm": "636i", "that_mode_mostly_changes": ["O13–H34", "O20–H34"], "free_energy_at_25_C_kJ_per_mol": {"ωB97M-V": 53.5, "PBE0-D3(BJ)": 56.8, "r²SCAN-D4": 44.7, "LC-ωPBE-D3(BJ)": 54.0, "ωB97M-V in C-PCM": 57.0}, "energy_without_thermal_terms_by_ωB97M-V_kJ_per_mol": -6.6, "centre": "Si6", "centre's_charge": 1.93, "centre's_neighbours": [{"atoms": "Si6–O13", "group": "OH(Si), which leaves", "length_ang": 1.862, "bond_order": 0.42, "charge": -0.92, "hydrogen_bonds_accepted": 0}, {"atoms": "Si6–O5", "group": "O(Si)", "length_ang": 1.651, "bond_order": 0.66, "charge": -1.02, "hydrogen_bonds_accepted": 0, "angle_from_the_leaving_atom": 91}, {"atoms": "Si6–F7", "group": "F", "length_ang": 1.734, "bond_order": 0.48, "charge": -0.63, "hydrogen_bonds_accepted": 1, "angle_from_the_leaving_atom": 179}, {"atoms": "Si6–O8", "group": "O(Si)", "length_ang": 1.656, "bond_order": 0.66, "charge": -1.02, "hydrogen_bonds_accepted": 0, "angle_from_the_leaving_atom": 88}, {"atoms": "Si6–O19", "group": "OH", "length_ang": 1.656, "bond_order": 0.75, "charge": -0.89, "hydrogen_bonds_accepted": 0, "angle_from_the_leaving_atom": 87}], "other_changing_bonds": [{"atoms": "O13–H34", "length_ang": 1.21, "bond_order": 0.41}, {"atoms": "O20–H34", "length_ang": 1.217, "bond_order": 0.42}]}, {"point": "intermediate 3", "what": "an adduct", "molecules": "Si₄H₁₁O₁₃F + 3 H₂O", "free_energy_at_25_C_kJ_per_mol": {"ωB97M-V": 47.9, "PBE0-D3(BJ)": 53.2, "r²SCAN-D4": 44.9, "LC-ωPBE-D3(BJ)": 50.7, "ωB97M-V in C-PCM": 49.9}, "energy_without_thermal_terms_by_ωB97M-V_kJ_per_mol": -13.2, "centre": "Si6", "centre's_charge": 1.95, "centre's_neighbours": [{"atoms": "Si6–O13", "group": "OH(Si), which leaves", "length_ang": 2.008, "bond_order": 0.31, "charge": -0.86, "hydrogen_bonds_accepted": 0}, {"atoms": "Si6–O5", "group": "O(Si)", "length_ang": 1.642, "bond_order": 0.68, "charge": -1.02, "hydrogen_bonds_accepted": 0, "angle_from_the_leaving_atom": 88}, {"atoms": "Si6–F7", "group": "F", "length_ang": 1.679, "bond_order": 0.54, "charge": -0.63, "hydrogen_bonds_accepted": 0, "angle_from_the_leaving_atom": 177}, {"atoms": "Si6–O8", "group": "O(Si)", "length_ang": 1.646, "bond_order": 0.67, "charge": -1.02, "hydrogen_bonds_accepted": 0, "angle_from_the_leaving_atom": 85}, {"atoms": "Si6–O19", "group": "OH", "length_ang": 1.651, "bond_order": 0.75, "charge": -0.89, "hydrogen_bonds_accepted": 0, "angle_from_the_leaving_atom": 83}]}, {"point": "saddle 4", "what": "Between the two ends of its descents, Si6–O13 breaks.", "unstable_mode_per_cm": "84i", "that_mode_mostly_changes": ["Si6–O13"], "free_energy_at_25_C_kJ_per_mol": {"ωB97M-V": 48.8, "PBE0-D3(BJ)": 54.9, "r²SCAN-D4": 47.1, "LC-ωPBE-D3(BJ)": 53.6, "ωB97M-V in C-PCM": 51.0}, "energy_without_thermal_terms_by_ωB97M-V_kJ_per_mol": -12.6, "centre": "Si6", "centre's_charge": 1.97, "centre's_neighbours": [{"atoms": "Si6–O13", "group": "OH(Si), which leaves", "length_ang": 2.203, "bond_order": 0.22, "charge": -0.87, "hydrogen_bonds_accepted": 0}, {"atoms": "Si6–O5", "group": "O(Si)", "length_ang": 1.628, "bond_order": 0.7, "charge": -1.01, "hydrogen_bonds_accepted": 0, "angle_from_the_leaving_atom": 85}, {"atoms": "Si6–F7", "group": "F", "length_ang": 1.657, "bond_order": 0.56, "charge": -0.62, "hydrogen_bonds_accepted": 0, "angle_from_the_leaving_atom": 177}, {"atoms": "Si6–O8", "group": "O(Si)", "length_ang": 1.634, "bond_order": 0.69, "charge": -1.02, "hydrogen_bonds_accepted": 0, "angle_from_the_leaving_atom": 82}, {"atoms": "Si6–O19", "group": "OH", "length_ang": 1.64, "bond_order": 0.76, "charge": -0.89, "hydrogen_bonds_accepted": 0, "angle_from_the_leaving_atom": 80}]}, {"point": "the products' complex", "molecules": "Si₃H₇O₉F + SiH₄O₄ + 3 H₂O", "free_energy_at_25_C_kJ_per_mol": {"ωB97M-V": 19.5, "PBE0-D3(BJ)": 10.8, "r²SCAN-D4": 7.7, "LC-ωPBE-D3(BJ)": 19.1, "ωB97M-V in C-PCM": 28.0}, "energy_without_thermal_terms_by_ωB97M-V_kJ_per_mol": -44.1, "centre": "Si6", "centre's_charge": 2.02, "centre's_neighbours": [{"atoms": "Si6–O13", "group": "OH(Si), which leaves", "length_ang": 4.14, "bond_order": 0, "charge": -0.9, "hydrogen_bonds_accepted": 1}, {"atoms": "Si6–O5", "group": "O(Si)", "length_ang": 1.615, "bond_order": 0.73, "charge": -1.02, "hydrogen_bonds_accepted": 0}, {"atoms": "Si6–F7", "group": "F", "length_ang": 1.604, "bond_order": 0.63, "charge": -0.58, "hydrogen_bonds_accepted": 0}, {"atoms": "Si6–O8", "group": "O(Si)", "length_ang": 1.609, "bond_order": 0.74, "charge": -1.02, "hydrogen_bonds_accepted": 0}, {"atoms": "Si6–O20", "group": "OH", "length_ang": 1.613, "bond_order": 0.79, "charge": -0.91, "hydrogen_bonds_accepted": 1}]}], "barrier": {"at_25_C_kJ_per_mol": {"ωB97M-V": 59.7, "PBE0-D3(BJ)": 70.8, "r²SCAN-D4": 63.2, "LC-ωPBE-D3(BJ)": 59.2, "ωB97M-V in C-PCM": 64.5}, "range_over_the_methods_kJ_per_mol": 11.6, "that_range_as_percent_of_ωB97M-V's_barrier": 19, "by_ωB97M-V_it_runs": "from the reactants' complex to saddle 2", "its_parts_by_ωB97M-V_kJ_per_mol": {"energy_in_a_vacuum": 102.4, "the_continuum": -41.2, "zero_point_energy": -5.7, "thermal_enthalpy": -3.7, "minus_T_times_entropy": 7.9}, "the_same_rise_by_the_structures'_B3LYP-D4_kJ_per_mol": 71.7}, "rates": [{"celsius": 25, "barrier_by_ωB97M-V_kJ_per_mol": 59.7, "log10_of_the_rate_per_second_in_pure_water": {"ωB97M-V": 2.3, "PBE0-D3(BJ)": 0.4, "r²SCAN-D4": 1.7, "LC-ωPBE-D3(BJ)": 2.4, "ωB97M-V in C-PCM": 1.5}}, {"celsius": 80, "barrier_by_ωB97M-V_kJ_per_mol": 67.4, "log10_of_the_rate_per_second_in_pure_water": {"ωB97M-V": 2.9, "PBE0-D3(BJ)": 2.3, "r²SCAN-D4": 3.5, "LC-ωPBE-D3(BJ)": 3.2, "ωB97M-V in C-PCM": 1.8}}, {"celsius": 160, "barrier_by_ωB97M-V_kJ_per_mol": 84.1, "log10_of_the_rate_per_second_in_pure_water": {"ωB97M-V": 2.8, "PBE0-D3(BJ)": 2.8, "r²SCAN-D4": 4.2, "LC-ωPBE-D3(BJ)": 3.2, "ωB97M-V in C-PCM": 1.9}}], "another_path": {"mechanism": "associative: the centre takes a new group, and the bond breaks afterwards", "points": ["the reactants' complex", "saddle 1", "intermediate 1", "saddle 2", "intermediate 2", {"point": "saddle 5", "what": "Between the two ends of its descents, Si6–O13 breaks and H34 moves from O20 to O13.", "unstable_mode_per_cm": "586i", "that_mode_mostly_changes": ["O13–H34", "O20–H34"], "free_energy_at_25_C_kJ_per_mol": {"ωB97M-V": 62.3, "PBE0-D3(BJ)": 63.8, "r²SCAN-D4": 53.0, "LC-ωPBE-D3(BJ)": 61.6, "ωB97M-V in C-PCM": 70.6}, "energy_without_thermal_terms_by_ωB97M-V_kJ_per_mol": 3.9, "centre": "Si6", "centre's_charge": 1.93, "centre's_neighbours": [{"atoms": "Si6–O13", "group": "O(Si), which leaves", "length_ang": 1.876, "bond_order": 0.41, "charge": -0.94, "hydrogen_bonds_accepted": 1}, {"atoms": "Si6–O5", "group": "O(Si)", "length_ang": 1.657, "bond_order": 0.66, "charge": -1.02, "hydrogen_bonds_accepted": 0, "angle_from_the_leaving_atom": 91}, {"atoms": "Si6–F7", "group": "F", "length_ang": 1.712, "bond_order": 0.5, "charge": -0.65, "hydrogen_bonds_accepted": 0, "angle_from_the_leaving_atom": 178}, {"atoms": "Si6–O8", "group": "O(Si)", "length_ang": 1.658, "bond_order": 0.65, "charge": -1.02, "hydrogen_bonds_accepted": 0, "angle_from_the_leaving_atom": 88}, {"atoms": "Si6–O19", "group": "OH", "length_ang": 1.661, "bond_order": 0.74, "charge": -0.9, "hydrogen_bonds_accepted": 0, "angle_from_the_leaving_atom": 87}], "other_changing_bonds": [{"atoms": "O13–H34", "length_ang": 1.248, "bond_order": 0.37}, {"atoms": "O20–H34", "length_ang": 1.182, "bond_order": 0.45}]}, "the products' complex"], "barrier_at_25_C_kJ_per_mol": {"ωB97M-V": 66.1, "PBE0-D3(BJ)": 77.8, "r²SCAN-D4": 69.1, "LC-ωPBE-D3(BJ)": 66.8, "ωB97M-V in C-PCM": 71.4}}, "net_reaction": {"about": "That bond's reaction with the neutral reagent, between separate molecules in the continuum with no explicit water, each at 1 mol/L but for water, which is pure. Against eight measured equilibria, ωB97M-V's net reactions are 28 kJ/mol (109%) too favourable for the four in which HF replaces a borate's OH, and 6 (47%) off on average for the rest.", "smiles": "O + O[Si](O)(O)O[Si](F)(O[Si](O)(O)O)O[Si](O)(O)O >> O[Si](O)(O)O + O[Si](O)(O)O[Si](O)(F)O[Si](O)(O)O", "free_energy_at_25_C_kJ_per_mol": {"ωB97M-V": 7.4, "PBE0-D3(BJ)": 12.2, "r²SCAN-D4": 10.0, "LC-ωPBE-D3(BJ)": 10.5, "CCSD(T)": 10.1, "ωB97M-V in C-PCM": 10.3}, "energy_without_thermal_terms_by_ωB97M-V_kJ_per_mol": 39.8}, "starts_in_the_search": 10714, "series": ["SiF–OSi(OH)₃, with F or OSi(OH)₃ on the centre, in which what changes is the number of OSi(OH)₃ groups on the centre", "Si(OSi(OH)₃)₂F–OSi(OH)₃ with each etchant"], "structures_ang": {"the separate cluster": ["O 1.447 1.631 1.562", "Si 2.224 1.327 0.147", "O 2.985 -0.105 0.112", "O 3.304 2.518 -0.088", "O 1.029 1.376 -0.967", "Si -0.309 0.701 -1.556", "F -0.598 1.353 -2.981", "O -1.577 1.007 -0.609", "Si -2.195 1.024 0.904", "O -2.295 -0.567 1.300", "O -3.701 1.633 0.920", "O -1.255 1.888 1.903", "O -0.114 -0.884 -1.768", "Si -0.033 -2.355 -1.057", "O -1.381 -2.660 -0.209", "O 0.190 -3.532 -2.154", "O 1.323 -2.264 -0.135", "H 1.941 1.616 2.397", "H 2.442 -0.926 0.035", "H 3.981 2.428 -0.775", "H -2.549 -0.827 2.199", "H -3.829 2.592 0.853", "H -0.273 1.814 1.831", "H -1.755 -1.947 0.363", "H -0.559 -3.847 -2.684", "H 1.557 -2.996 0.456"], "the reactants' complex": ["O 1.543 1.938 0.857", "Si 2.381 1.747 -0.533", "O 3.768 0.932 -0.362", "O 2.656 3.280 -1.014", "O 1.439 0.953 -1.623", "Si -0.034 0.404 -1.975", "F -0.202 0.478 -3.565", "O -0.195 -1.144 -1.568", "Si -0.099 -2.349 -0.471", "O 0.090 -3.692 -1.377", "O 1.205 -2.179 0.493", "O -1.440 -2.355 0.455", "O -1.185 1.317 -1.329", "Si -2.002 2.116 -0.157", "O -2.887 1.064 0.718", "O -3.122 3.091 -0.831", "O -0.953 2.974 0.738", "O -1.584 -0.486 2.473", "O 1.101 -0.218 2.325", "O 3.718 -1.712 -0.577", "O -3.677 -1.333 -0.499", "H 1.416 1.146 1.453", "H 3.767 -0.064 -0.462", "H 3.127 3.442 -1.845", "H 0.108 -4.558 -0.943", "H 1.199 -1.486 1.210", "H -2.304 -2.056 0.038", "H -2.435 0.551 1.442", "H -2.833 3.794 -1.431", "H -0.020 2.652 0.822", "H -2.039 -0.747 3.289", "H -1.571 -1.285 1.894", "H 0.137 -0.244 2.560", "H 1.593 -0.336 3.152", "H 2.832 -1.963 -0.225", "H 3.711 -1.998 -1.504", "H -3.525 -0.420 -0.164", "H -3.685 -1.251 -1.465"], "saddle 1": ["O 2.206 -2.388 -0.853", "Si 1.416 -2.068 0.534", "O 2.034 -0.789 1.338", "O 1.608 -3.323 1.557", "O -0.185 -1.842 0.271", "Si -1.213 -0.936 -0.601", "F -2.172 -1.769 -1.589", "O -1.845 0.413 0.048", "Si -1.516 2.011 0.147", "O -0.110 2.239 0.953", "O -2.812 2.619 0.934", "O -1.393 2.744 -1.299", "O -0.185 -0.279 -1.719", "Si 0.623 0.175 -3.013", "O 2.111 -0.497 -2.857", "O 0.627 1.817 -2.941", "O 0.030 -0.352 -4.439", "O 0.309 0.556 2.990", "O -2.731 -1.828 0.865", "O -2.132 -0.697 3.239", "O 2.395 1.470 0.023", "H 2.213 -1.734 -1.590", "H 2.251 0.046 0.825", "H 1.179 -4.168 1.353", "H 0.031 1.701 1.780", "H -2.829 3.564 1.147", "H -0.650 2.504 -1.899", "H 2.721 -0.544 -3.608", "H 0.951 2.345 -3.687", "H -0.771 0.054 -4.803", "H 0.985 0.002 2.531", "H 0.727 0.873 3.805", "H -2.628 -2.789 0.950", "H -2.083 -1.318 3.981", "H -1.239 -0.279 3.192", "H -2.522 -1.463 1.767", "H 3.067 2.052 0.410", "H 1.531 1.879 0.259"], "intermediate 1": ["O 2.468 -2.031 -0.564", "Si 1.479 -1.827 0.718", "O 1.803 -0.437 1.516", "O 1.772 -3.014 1.799", "O -0.099 -1.883 0.300", "Si -1.164 -0.996 -0.587", "F -2.009 -1.787 -1.732", "O -1.684 0.441 0.000", "Si -1.461 2.036 0.207", "O -2.729 2.860 -0.421", "O -0.128 2.604 -0.557", "O -1.318 2.371 1.789", "O -0.043 -0.382 -1.684", "Si 0.759 0.170 -2.930", "O 2.345 0.016 -2.479", "O 0.326 1.745 -3.114", "O 0.484 -0.555 -4.366", "O -0.077 0.477 3.230", "O -2.586 -1.746 0.579", "O -2.235 -1.184 3.095", "O 2.453 1.643 0.034", "H 2.492 -1.344 -1.266", "H 2.082 0.366 0.979", "H 1.417 -3.900 1.638", "H -3.625 2.615 -0.146", "H -0.033 2.451 -1.526", "H -0.846 1.715 2.367", "H 3.052 0.117 -3.135", "H 0.710 2.287 -3.820", "H 0.762 -1.474 -4.499", "H 0.667 0.141 2.666", "H 0.310 0.700 4.090", "H -2.671 -2.712 0.530", "H -2.465 -1.521 1.561", "H -1.453 -0.585 3.194", "H -2.985 -0.687 3.456", "H 1.581 2.078 -0.099", "H 2.652 1.232 -0.829"], "saddle 2": ["O 2.448 -0.452 -0.577", "Si 1.885 -1.166 0.789", "O 1.769 -0.054 1.983", "O 2.963 -2.229 1.412", "O 0.499 -1.956 0.461", "Si -0.982 -1.512 -0.169", "F -1.469 -3.145 -0.208", "O -0.651 0.165 0.035", "Si -0.649 1.753 0.057", "O -0.142 2.418 -1.354", "O 0.413 2.143 1.265", "O -2.126 2.412 0.308", "O -1.125 -1.416 -1.822", "Si -0.498 -0.720 -3.135", "O -0.990 -1.488 -4.492", "O 1.141 -0.833 -2.924", "O -0.968 0.815 -3.397", "O -0.284 -0.179 3.894", "O -2.379 -1.268 0.845", "O -2.431 0.439 2.545", "O 2.513 2.182 -1.478", "H 1.989 -0.655 -1.431", "H 1.383 0.826 1.743", "H 3.123 -3.058 0.937", "H 0.852 2.408 -1.471", "H 0.668 3.066 1.409", "H -2.609 2.042 1.067", "H -0.897 -2.451 -4.538", "H 1.717 -0.489 -3.624", "H -0.694 1.487 -2.727", "H 0.475 -0.242 3.271", "H -0.365 -1.062 4.288", "H -2.888 -2.061 1.080", "H -3.213 0.367 3.117", "H -1.619 0.231 3.119", "H -2.450 -0.440 1.669", "H 2.625 1.305 -1.046", "H 2.965 2.814 -0.898"], "intermediate 2": ["O 2.701 -0.794 -0.339", "Si 1.922 -1.840 0.659", "O 1.767 -1.237 2.183", "O 2.852 -3.179 0.792", "O 0.455 -2.227 0.104", "Si -0.824 -1.389 -0.589", "F -1.468 -2.887 -1.149", "O -0.265 0.115 0.078", "Si 0.088 1.662 -0.029", "O -0.628 2.486 -1.243", "O 1.739 1.685 -0.203", "O -0.354 2.483 1.326", "O -0.632 -0.882 -2.168", "Si 0.403 -0.477 -3.327", "O 1.928 -0.957 -3.002", "O 0.264 1.160 -3.481", "O -0.004 -1.090 -4.790", "O -3.073 2.535 1.860", "O -2.292 -1.151 0.234", "O -2.532 0.081 2.428", "O -0.096 0.492 3.243", "H 2.461 0.168 -0.269", "H 2.570 -1.111 2.712", "H 3.110 -3.657 -0.010", "H -0.394 2.153 -2.139", "H 2.214 2.524 -0.296", "H -0.204 1.967 2.152", "H 2.265 -0.914 -2.078", "H 0.846 1.629 -4.098", "H 0.126 -2.036 -4.949", "H -3.629 2.650 1.073", "H -2.155 2.737 1.567", "H -2.922 -1.880 0.128", "H -1.594 0.176 2.808", "H -2.837 1.034 2.205", "H -2.438 -0.424 1.527", "H 0.559 -0.155 2.882", "H 0.069 0.547 4.197"], "saddle 3": ["O -1.866 -2.727 1.289", "Si -1.091 -1.295 1.393", "O -1.528 -0.495 2.750", "O 0.542 -1.500 1.449", "O -1.533 -0.364 0.159", "Si -1.086 0.631 -1.082", "F -2.033 -0.312 -2.187", "O 0.318 0.232 -1.865", "Si 1.261 -1.031 -2.215", "O 1.129 -1.512 -3.768", "O 0.935 -2.327 -1.274", "O 2.762 -0.482 -1.835", "O -0.075 1.681 0.076", "Si -0.580 2.695 1.287", "O -0.834 4.221 0.769", "O -1.970 2.147 1.942", "O 0.642 2.814 2.356", "O -1.694 -3.018 -1.484", "O -1.947 1.999 -1.439", "O 2.340 1.492 -0.029", "O 2.146 0.509 2.434", "H -1.954 -3.057 0.366", "H -1.260 -0.788 3.634", "H 0.934 -1.904 0.646", "H 1.164 -0.852 -4.477", "H 0.053 -2.758 -1.406", "H 2.627 0.812 -0.690", "H -1.526 4.368 0.107", "H -1.945 1.251 2.340", "H 1.183 2.009 2.534", "H -2.033 -2.168 -1.836", "H -2.020 -3.706 -2.084", "H -2.679 1.855 -2.057", "H 1.126 1.577 -0.037", "H 3.547 -1.044 -1.925", "H 2.535 1.108 0.868", "H 1.617 -0.288 2.189", "H 2.791 0.227 3.100"], "intermediate 3": ["O -2.057 -2.559 1.242", "Si -1.279 -1.129 1.291", "O -1.746 -0.300 2.623", "O 0.350 -1.333 1.361", "O -1.707 -0.216 0.027", "Si -1.213 0.771 -1.188", "F -2.212 0.070 -2.342", "O 0.196 0.335 -1.919", "Si 1.107 -0.949 -2.290", "O 0.760 -1.570 -3.759", "O 0.935 -2.162 -1.212", "O 2.638 -0.371 -2.171", "O -0.032 1.710 0.139", "Si -0.437 2.800 1.336", "O -0.560 4.327 0.781", "O -1.874 2.363 1.960", "O 0.791 2.820 2.397", "O -1.208 -3.785 -1.094", "O -1.861 2.280 -1.364", "O 2.511 1.477 -0.085", "O 2.114 0.460 2.457", "H -1.851 -3.125 0.460", "H -1.550 -0.622 3.515", "H 0.764 -1.685 0.539", "H 0.700 -0.982 -4.527", "H 0.184 -2.809 -1.287", "H 2.743 0.821 -0.777", "H -1.236 4.507 0.111", "H -1.942 1.448 2.316", "H 1.297 1.978 2.536", "H -1.844 -3.672 -1.820", "H -1.012 -4.736 -1.075", "H -2.612 2.312 -1.976", "H 0.977 1.595 -0.029", "H 3.390 -0.962 -2.331", "H 2.678 1.039 0.778", "H 1.494 -0.250 2.162", "H 2.604 0.104 3.213"], "saddle 4": ["O -2.123 -2.569 1.092", "Si -1.345 -1.144 1.210", "O -1.849 -0.356 2.551", "O 0.279 -1.352 1.309", "O -1.749 -0.186 -0.032", "Si -1.269 0.760 -1.268", "F -2.250 0.101 -2.430", "O 0.175 0.362 -1.921", "Si 1.124 -0.895 -2.304", "O 0.799 -1.495 -3.786", "O 0.958 -2.128 -1.248", "O 2.639 -0.286 -2.163", "O 0.007 1.739 0.237", "Si -0.403 2.772 1.461", "O -0.484 4.336 0.996", "O -1.876 2.348 2.018", "O 0.782 2.728 2.576", "O -1.160 -3.782 -1.203", "O -1.817 2.301 -1.384", "O 2.600 1.482 0.005", "O 2.084 0.348 2.493", "H -1.879 -3.123 0.313", "H -1.690 -0.712 3.438", "H 0.716 -1.687 0.490", "H 0.750 -0.897 -4.547", "H 0.223 -2.789 -1.352", "H 2.794 0.842 -0.712", "H -1.185 4.589 0.377", "H -1.984 1.417 2.313", "H 1.285 1.878 2.661", "H -1.764 -3.689 -1.959", "H -0.947 -4.728 -1.163", "H -2.545 2.416 -2.014", "H 0.997 1.631 0.062", "H 3.404 -0.847 -2.364", "H 2.715 0.994 0.847", "H 1.442 -0.325 2.164", "H 2.548 -0.057 3.240"], "the products' complex": ["O 0.231 2.438 -0.678", "Si -0.350 3.135 0.683", "O -1.712 3.998 0.468", "O 0.730 4.229 1.210", "O -0.621 1.959 1.790", "Si -0.317 0.453 2.285", "F -0.343 0.502 3.888", "O 1.150 -0.045 1.850", "Si 2.523 0.008 0.971", "O 3.509 1.024 1.780", "O 3.198 -1.457 0.852", "O 2.176 0.544 -0.542", "O -1.275 0.541 -1.741", "Si -0.858 -0.903 -2.397", "O -1.181 -0.954 -4.001", "O -1.750 -2.126 -1.805", "O 0.744 -1.136 -2.140", "O -0.965 -2.874 0.699", "O -3.285 0.519 -0.048", "O -1.482 -0.543 1.785", "O 1.516 -3.142 -0.400", "H -0.334 1.750 -1.136", "H -2.559 3.538 0.366", "H 1.661 3.981 1.304", "H 4.375 1.244 1.405", "H 2.667 -2.165 0.399", "H 1.609 1.351 -0.622", "H -0.774 -0.290 -4.577", "H -1.564 -2.438 -0.886", "H 1.263 -0.484 -1.605", "H -0.032 -3.086 0.441", "H -1.322 -3.664 1.133", "H -2.762 0.168 0.708", "H -3.592 1.394 0.235", "H 1.271 -2.594 -1.181", "H -1.260 -1.451 1.417", "H 1.812 -3.997 -0.747", "H -2.097 0.576 -1.162"], "saddle 5": ["O -1.914 -2.650 1.385", "Si -1.159 -1.204 1.383", "O -1.554 -0.383 2.743", "O 0.477 -1.391 1.361", "O -1.667 -0.308 0.146", "Si -1.255 0.719 -1.087", "F -2.226 -0.156 -2.193", "O 0.134 0.334 -1.907", "Si 1.117 -0.877 -2.304", "O 0.857 -1.241 -3.872", "O 0.954 -2.149 -1.292", "O 2.661 -0.363 -2.027", "O -0.197 1.742 0.076", "Si -0.637 2.737 1.319", "O -0.966 4.268 0.851", "O -2.032 2.253 2.010", "O 0.622 2.773 2.359", "O 2.181 0.504 2.304", "O -2.110 2.113 -1.377", "O 2.213 1.544 -0.116", "O -1.290 -3.637 -1.141", "H -1.801 -3.166 0.554", "H -1.329 -0.713 3.625", "H 0.852 -1.726 0.515", "H 1.362 -1.956 -4.288", "H 0.149 -2.730 -1.342", "H 2.492 0.908 -0.822", "H -0.271 4.773 0.404", "H -2.014 1.355 2.405", "H 1.177 1.967 2.474", "H 1.612 -0.274 2.083", "H 2.870 0.196 2.911", "H -2.850 1.982 -1.989", "H 1.034 1.627 -0.083", "H 3.192 -0.031 -2.769", "H 2.449 1.125 0.760", "H -1.163 -4.590 -1.277", "H -1.969 -3.377 -1.786"]}, "run_times": ["search by a learned potential (OrbMol-v2) plus a model of solvation (38 atoms): 1,053 s on 32 vCPUs (AMD EPYC).", "convergence of saddles, with the descents to their ends, by B3LYP-D4 in C-PCM water, in PySCF, 5 runs (38 atoms): 1,356 to 2,788 s each on 16 vCPUs (AMD EPYC, Intel Xeon).", "relaxation of the lowest candidates by B3LYP-D4 in C-PCM water, in PySCF, 6 runs (26 to 38 atoms): 511 to 1,693 s each on 16 vCPUs (AMD EPYC).", "vibrations by B3LYP-D4 in C-PCM water, in PySCF, 21 runs (26 to 38 atoms): 688 to 1,846 s each on 32 vCPUs (AMD EPYC, Intel Xeon).", "search by a learned potential (OrbMol-v2) plus a model of solvation, 3 runs (12 to 26 atoms): 276 to 701 s each on 16 vCPUs (AMD EPYC).", "relaxation of the lowest candidates by B3LYP-D4 in C-PCM water, in PySCF, 3 runs (3 to 12 atoms): 17 to 133 s each on 4 vCPUs (AMD EPYC).", "vibrations by B3LYP-D4 in C-PCM water, in PySCF, 3 runs (3 to 12 atoms): 7 to 235 s each on 4 vCPUs (AMD EPYC, Intel Xeon).", "search by a learned potential (OrbMol-v2) plus a model of solvation, 2 runs (3 to 9 atoms): 10 to 208 s each on 4 vCPUs (AMD EPYC).", "relaxation of the lowest candidates by B3LYP-D4 in C-PCM water, in PySCF (20 atoms): 284 s on 8 vCPUs (AMD EPYC).", "vibrations by B3LYP-D4 in C-PCM water, in PySCF (20 atoms): 768 s on 16 vCPUs (AMD EPYC).", "def2-TZVPD single points in PySCF, in four functionals in SMD water, and in ωB97M-V also in C-PCM and a vacuum, 10 runs (38 atoms): 1,001 to 1,837 s each on 16 vCPUs (AMD EPYC, Intel Xeon).", "def2-TZVPD single points in PySCF, in four functionals in SMD water, and in ωB97M-V also in C-PCM and a vacuum (26 atoms): 890 s on 8 vCPUs (Intel Xeon).", "def2-TZVPD single points in PySCF, in four functionals in SMD water, and in ωB97M-V also in C-PCM and a vacuum, 4 runs (3 to 20 atoms): 18 to 906 s each on 4 vCPUs (AMD EPYC, Intel Xeon)."]}